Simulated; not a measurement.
{"formula": "Sc2MgZr3", "space_group": "Cmcm", "property": "electric field gradients and quadrupole couplings", "method": {"name": "r²SCAN", "program": "dft", "known_error": "In our tests on 74 crystals, none a known magnet or with a U, 83 quadrupole couplings lay typically 10% from the measured ones, but small ones can be far off, and in four salts with nearly degenerate d orbitals Fe's Mössbauer splittings were mostly 1.6 to 3 times too large."}, "notes": ["The gradients are for atoms at rest. Vzz is the tensor's principal value of largest size. A coupling is the size of eQVzz/h, for the isotope's tabulated quadrupole moment Q (Stone, IAEA, INDC(NDS)-0833, 2021). A site's number counts its element's sites in the structure's order.", "The gradients are those of the magnetic state, whose order, uneven filling of the orbitals or slight distortion can give a site a gradient or an asymmetry that the structure's symmetry forbids. Where it makes a site's atoms differ, the largest is given. An NQR line leaves out the hyperfine field of that order, which would split it.", "The remaining notes are on the crystal's structure and ground state.", "r²SCAN can give a metal moments that are too large, or that the real one lacks, and can choose the wrong order."], "caution": "Some of these results are doubtful; see the notes after them.", "values": {"sites": {"Sc1": {"Vzz_1e21_V_per_m2": 1.07, "asymmetry": 0.45, "Vzz_axis": "towards a neighbouring Sc", "isotope": "45Sc", "quadrupole_coupling_size_MHz": 5.68, "highest_NQR_line_MHz": 1.19}, "Sc2": {"Vzz_1e21_V_per_m2": -0.7, "asymmetry": 0.49, "Vzz_axis": "along a", "isotope": "45Sc", "quadrupole_coupling_size_MHz": 3.74, "highest_NQR_line_MHz": 0.781}, "Mg": {"Vzz_1e21_V_per_m2": 0.2, "asymmetry": 0.25, "isotope": "25Mg", "quadrupole_coupling_size_MHz": 0.971, "highest_NQR_line_MHz": 0.288}, "Zr1": {"Vzz_1e21_V_per_m2": 1.27, "asymmetry": 0.22, "isotope": "91Zr", "quadrupole_coupling_size_MHz": 5.4, "highest_NQR_line_MHz": 1.61}, "Zr2": {"Vzz_1e21_V_per_m2": 1.86, "asymmetry": 0.45, "isotope": "91Zr", "quadrupole_coupling_size_MHz": 7.92, "highest_NQR_line_MHz": 2.29}}}, "structure": {"cell": {"a": 4.582, "b": 13.498, "c": 9.171}, "sites": [["Sc", "4a", 0, 0, 0], ["Sc", "4c", 0, 0.1673, 0.25], ["Mg", "4c", 0, 0.5004, 0.25], ["Zr", "4c", 0, 0.8295, 0.25], ["Zr", "8f", 0, 0.3274, 0.0053]], "relaxed_in": "r²SCAN", "starting_structure": "a calculated one from the Alexandria database"}, "ground_state": {"method": "r²SCAN", "program": "dft", "energy_above_hull_meV_per_atom": 68, "magnetic_order": "ferromagnetic"}, "notes_on_the_results": {"notes": ["At Mg, Zr1 and Zr2, a coarser mesh of k-points may change the gradient by up to a quarter, or by 0.04 × 10²¹ V/m² where it is small."]}, "run_times": {"this_property": ["r²SCAN single point with electric field gradients, 2 runs (12 atoms, spin-polarised): 64 s (324 k-points) and 84 s (750 k-points) on 16 vCPUs (AMD EPYC)."]}}